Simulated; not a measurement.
{"formula": "CsCrCl3", "space_group": "C2/c", "property": "Bader charges", "method": {"name": "r²SCAN+U+rVV10 (U = 1 eV on Cr), with Bader's analysis of the density", "program": "our DFT code", "known_error": "In our tests on over 100 crystals, our DFT code's and VASP's mean charges of an element differed by 0.01 e in the median, and by about 0.3 e at most, in perchlorates, where our DFT code's match a calculation with all the electrons."}, "notes": ["A Bader charge is not an oxidation state: in a salt it's usually smaller, and in an alloy it also counts how the atoms share the space.", "Our own script averages the atoms' charges, and gives any maximum of the density on a bond between two like atoms of a non-metal or metalloid to those atoms.", "The remaining notes are on the crystal's structure and ground state.", "In our tests on five chlorides and bromides, the gap in r²SCAN with a U was up to 1.5 eV too narrow.", "r²SCAN+U+rVV10 can choose the wrong magnetic order, or give one to a crystal that really has none.", "With a U, an order of the d orbitals can distort a crystal far more than it really does."], "structure": {"cell": {"a": 7.249, "b": 12.278, "c": 6.157, "beta": 92.73}, "sites": [["Cs", "4e", 0, 0.3366, 0.25], ["Cr", "4a", 0, 0, 0], ["Cl", "4e", 0, 0.8464, 0.25], ["Cl", "8f", 0.2431, 0.0841, 0.218]], "relaxed_in": "r²SCAN+U+rVV10 (U = 1 eV on Cr)", "starting_structure": "a calculated one from the Materials Project"}, "values": {"mean_charges_e": {"Cs": 0.88, "Cr": 1.36, "Cl": -0.75}, "mean_basin_volumes_Å3": {"Cs": 36.6, "Cr": 11.2, "Cl": 29.7}}, "ground_state": {"method": "r²SCAN+U+rVV10", "program": "our DFT code", "energy_above_hull_meV_per_atom": 0, "magnetic_order": "antiferromagnetic"}, "notes_on_the_results": {"notes": ["The remaining notes are on the crystal's structure and ground state.", "The crystal's relaxation began in space group C2/m with 10 atoms in the primitive cell, and didn't keep that symmetry."]}, "run_times": {"this_property": ["Our DFT code, r²SCAN+U+rVV10 single point with Bader charges (20 atoms, 72 k-points, spin-polarised): 59 s on 16 vCPUs (AMD EPYC)."]}}